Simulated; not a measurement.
{"formula": "Ag2Au3Zn3", "space_group": "Immm", "property": "plasma frequency and Fermi velocity", "method": {"name": "r²SCAN", "program": "The DFT code and BoltzTraP2 26.3.1", "known_error": "In our tests on 28 metals, its plasma frequencies missed the measured ones by 13% in the median and were mostly too high, most of all in the magnets Fe and FeSn, at 1.7 and 2.6 times the measured."}, "notes": ["BoltzTraP2 interpolated the bands from 5625 irreducible k-points. The sums over the Fermi surface are at 300 K, without spin–orbit coupling. The plasma frequency is Drude's, unscreened. All electrons are taken to have one mean free path λ, which isn't calculated. Correlations that make electrons heavier are left out."], "caution": "The crystal's structure or ground state is in some doubt; see the notes after the results.", "values": {"plasma_frequency_eV": 8.1, "rms_fermi_velocity_1e5_m_per_s": 12.4, "resistivity_times_mean_free_path_1e-16_ohm_m2": 9.6, "lowest_plasma_frequency_eV": 7.64, "highest_plasma_frequency_eV": 8.51, "resistivity_times_mean_free_path_along_best_axis_1e-16_ohm_m2": 9.22, "resistivity_times_mean_free_path_along_worst_axis_1e-16_ohm_m2": 10.3}, "structure": {"cell": {"a": 3.629, "b": 4.183, "c": 16.906}, "sites": [["Ag", "4i", 0, 0, 0.2461], ["Au", "2a", 0, 0, 0], ["Au", "4j", 0.5, 0, 0.3793], ["Zn", "2c", 0.5, 0.5, 0], ["Zn", "4j", 0.5, 0, 0.1246]], "relaxed_in": "r²SCAN", "starting_structure": "a calculated one from the Alexandria database"}, "ground_state": {"method": "r²SCAN", "program": "dft", "energy_above_hull_meV_per_atom": 29, "magnetic_order": "none"}, "notes_on_the_results": {"notes": ["The plasma frequency is 8.51 eV along a, 8.12 along b and 7.64 along c, with a root mean square of 8.10. On their own k-mesh, these sums have 0.26 states per eV and atom at the Fermi level.", "The resistivity times λ is 9.22 × 10⁻¹⁶ Ω m² along a, 9.34 along b and 10.3 along c, with a harmonic mean of 9.60.", "The remaining notes are on the crystal's structure and ground state.", "The crystal's relaxation moved far from the starting structure."]}, "run_times": {"this_property": ["r²SCAN single point with band energies (8 atoms, 392 k-points, bands at 120 k-points): 23 s on 4 vCPUs (AMD EPYC).", "r²SCAN single point with band energies, 13 runs (8 atoms, 392 k-points): from 12 s (bands at 320 k-points) to 27 s (bands at 777 k-points) on 16 vCPUs (AMD EPYC), summing to 4.0 min.", "BoltzTraP2, band interpolation and Boltzmann transport, 4 runs (8 atoms, 5 bands): from 14 s (120 irreducible k-points) to 26 s (1,903 irreducible k-points) on 4 vCPUs (AMD EPYC), summing to 74 s.", "BoltzTraP2, band interpolation and Boltzmann transport (8 atoms, 5 bands, 5,625 irreducible k-points): 1.8 min on 32 vCPUs (Intel Xeon).", "Together these used 2.1 vCPU-hours."]}}